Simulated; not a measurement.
{"formula": "ZrSi2O6", "space_group": "C2/c", "property": "vacancy", "of": {"defect": "Si vacancy", "charge": 0}, "method": {"name": "r²SCAN supercell, relaxed in a fixed cell", "program": "dft", "known_error": "In 25 pure metals the vacancy's energy was 0.3 eV from the measured one on average and up to 1.1 eV off, and five vacancies other than O's in compounds with a gap were 0.2 to 1.1 eV too low; no alloy or metallic compound was checked, and of magnetic compounds only two oxides, whose O vacancies were 0.3 and 0.9 eV too high."}, "notes": ["Only the neutral defect was calculated, though in a crystal with a gap a charged one may cost less.", "The remaining notes are on the crystal's structure and ground state.", "The gap in r²SCAN is typically 20 to 30% too narrow, by our tests."], "caution": "Some of these results are doubtful; see the notes after them.", "values": {"formation_energy_with_its_atom_put_in_its_element_eV": null, "element_as": null, "change_of_net_moment_muB": null}, "structure": {"cell": {"a": 9.901, "b": 9.202, "c": 5.373, "beta": 109.2}, "sites": [["Zr", "4e", 0, 0.1175, 0.25], ["Si", "8f", 0.2011, 0.4208, 0.2432], ["O", "8f", 0.1228, 0.0643, 0.6418], ["O", "8f", 0.1447, 0.2553, 0.2124], ["O", "8f", 0.1442, 0.4998, 0.9595]], "relaxed_in": "r²SCAN", "starting_structure": "a calculated one from the Alexandria database"}, "ground_state": {"method": "r²SCAN", "program": "dft", "energy_above_hull_meV_per_atom": 58, "magnetic_order": "none"}, "notes_on_the_results": {"notes": ["Those differ slightly, which adds to the error of any difference between the runs, and can by itself fail a check.", "Its energy isn't settled. Of the 67 atoms over 5.1 Å away, it moves 1 by more than the 0.5 Å that is allowed. The largest such move is O's 0.53 Å, so the supercell may be too small for it, or the crystal unstable. In a supercell of 108 atoms that repeats every 10.7 Å, the calculation gave 13.63 eV for the vacancy, against Si (space group Fd-3m). A lone vacancy's energy in this crystal may be very different, so nothing here counts as a value. A learned potential (PET-OMat) gave DFT its first guess. Ten further starting structures for DFT had a new bond or two between the vacancy's anions, or one anion moved into the empty site. One of the second kind gave the lowest form."]}, "run_times": {"this_property": ["The learned potential PET-OMat, relaxations of a supercell with a vacancy (107 atoms, 1 defect position): 3.7 min on 16 vCPUs (AMD EPYC).", "r²SCAN relaxation in a fixed cell, 10 runs (4 k-points): from 88 s (108 atoms, 6 steps) to 7.9 min (107 atoms, 16 steps) on 4 vCPUs, summing to 37 min.", "r²SCAN relaxation in a fixed cell (107 atoms, 4 k-points, spin-polarised, 10 steps): 8 s on one H100 GPU.", "r²SCAN relaxation in a fixed cell, 4 runs (107 atoms, 4 k-points): from 20 s (8 steps) to 46 s (16 steps) on 16 vCPUs, summing to 2.3 min.", "r²SCAN single point, 26 runs: from 6 s (18 atoms, 24 k-points) to 8.1 min (107 atoms, 4 k-points, spin-polarised) on 4 vCPUs, summing to 56 min.", "r²SCAN single point (107 atoms, 4 k-points, spin-polarised): 4 s on one H100 GPU.", "r²SCAN single point, 2 runs (107 atoms, 4 k-points, spin-polarised): 19 to 27 s each on 16 vCPUs (AMD EPYC).", "r²SCAN single point (107 atoms, 4 k-points, spin-polarised): 11 min on 4 vCPUs (AMD EPYC 9R45).", "Together these used 8.8 vCPU-hours and 13 s of an H100.", "Its runs, timed or not, include those on the perfect crystal, but not any shared ones behind its element's energy."]}}